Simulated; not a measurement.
{"formula": "KBiS2", "space_group": "R-3m", "property": "Seebeck coefficient against doping and temperature", "of": {"carriers": "holes"}, "method": {"name": "Boltzmann equation at a constant relaxation time, on r²SCAN's bands with spin–orbit coupling and without rVV10", "program": "The DFT code and BoltzTraP2 26.3.1", "known_error": "In our only tests with gaps over 1 eV in r²SCAN, on three oxides and TiCoSb, whose gaps reach 2.2 eV, it fell short of all 14 measured coefficients, typically by a third."}, "notes": ["BoltzTraP2 interpolated the bands from 510 k-points that symmetry leaves distinct, and misses further points near the edges by about 1 meV.", "Each mass is that of one parabolic band with as many holes and the same conductivity or Seebeck coefficient. Those are of the holes alone, and count the undoped crystal's own among them.", "The values without an axis are for grains of all orientations side by side.", "While one sign of carrier conducts, the coefficient depends on how the relaxation time changes with energy, and not on its length. The second set of values has scattering in proportion to the density of states, which in doped crystals missed measurements by more, nearly always falling short, and sometimes had the wrong sign.", "Doping only moves the Fermi level in the static crystal's bands, which is crude at 10²¹ per cm³. Phonon drag and polarons are left out, and whether the crystal can be so doped or so heated isn't calculated.", "The remaining notes are on the crystal's structure and ground state.", "Without spin–orbit coupling, the gap in r²SCAN+rVV10 of a compound of Pb, Bi or Po can be far wider than the real one, as it is in PbTe and Bi₂Te₃.", "With spin–orbit coupling a gap in r²SCAN+rVV10 is usually too narrow, so it needn't be nearer the real one than the gap without."], "caution": "Some of these results are doubtful; see the notes after them.", "values": {"net_doping_per_cm3": [1e+18, 1e+19, 1e+20, 1e+21], "seebeck_coefficient_microvolt_per_K": {"300 K": [795, 597, 399, 202], "600 K": [842, 644, 445, 245], "900 K": [676, 658, 462, 261]}, "seebeck_coefficient_with_scattering_by_density_of_states_microvolt_per_K": {"300 K": [784, 586, 388, 200], "600 K": [871, 674, 476, 280], "900 K": [-500, 624, 504, 305]}, "seebeck_coefficient_by_axis_microvolt_per_K": {"a": {"300 K": [797, 598, 400, 203], "600 K": [843, 644, 446, 246], "900 K": [676, 658, 462, 261]}, "c": {"300 K": [763, 564, 366, 168], "600 K": [825, 627, 429, 232], "900 K": [695, 666, 470, 273]}}, "conductivity_over_relaxation_time_1e18_per_ohm_m_s": {"300 K": [0.016, 0.16, 1.6, 16], "600 K": [0.014, 0.14, 1.4, 14], "900 K": [0.015, 0.13, 1.3, 12]}, "conductivity_over_relaxation_time_by_axis_1e18_per_ohm_m_s": {"a": {"300 K": [0.024, 0.24, 2.4, 23], "600 K": [0.021, 0.21, 2.1, 20], "900 K": [0.021, 0.19, 1.8, 18]}, "c": {"300 K": [0.0018, 0.018, 0.18, 1.6], "600 K": [0.0013, 0.013, 0.12, 1.2], "900 K": [0.0013, 0.011, 0.11, 1.1]}}, "undoped_seebeck_coefficient_microvolt_per_K": {"900 K": -415}, "undoped_seebeck_coefficient_with_scattering_by_density_of_states_microvolt_per_K": {"900 K": -639}, "undoped_seebeck_coefficient_by_axis_microvolt_per_K": {"a": {"900 K": -417}, "c": {"900 K": -348}}, "undoped_conductivity_over_relaxation_time_1e18_per_ohm_m_s": {"900 K": 0.012}, "undoped_conductivity_over_relaxation_time_by_axis_1e18_per_ohm_m_s": {"a": {"900 K": 0.017}, "c": {"900 K": 0.00098}}, "undoped_carriers_of_each_sign_per_cm3": {"900 K": 1.6e+17}, "fermi_level_below_the_valence_band_top_eV": {"300 K": [-0.18, -0.12, -0.06, 0.0], "600 K": [-0.41, -0.29, -0.17, -0.05], "900 K": [-0.65, -0.47, -0.29, -0.1]}, "conductivity_mass_in_electron_masses": {"300 K": [1.7, 1.7, 1.7, 1.8], "600 K": [2.0, 2.0, 2.0, 2.0], "900 K": [2.2, 2.2, 2.2, 2.3]}, "seebeck_mass_in_electron_masses": {"300 K": [10, 10, 10, 9.8], "600 K": [7.4, 7.4, 7.4, 7.0], "900 K": [5.6, 5.6, 5.6, 5.3]}, "highest_power_factor_over_relaxation_time_1e10_W_per_m_K2_s": {"300 K": 65, "600 K": 83, "900 K": 85}, "doping_at_that_power_factor_per_cm3": {"300 K": 1e+21, "600 K": 1e+21, "900 K": 1e+21}, "seebeck_coefficient_at_that_power_factor_microvolt_per_K": {"300 K": 202, "600 K": 245, "900 K": 261}, "gap_of_these_bands_eV": 1.24}, "structure": {"cell": {"a": 4.105, "c": 22.032}, "sites": [["K", "3a", 0, 0, 0], ["Bi", "3b", 0, 0, 0.5], ["S", "6c", 0, 0, 0.2382]], "relaxed_in": "r²SCAN+rVV10", "starting_structure": "a measured one from the Crystallography Open Database"}, "ground_state": {"method": "r²SCAN+rVV10", "program": "dft", "energy_above_hull_meV_per_atom": 0, "magnetic_order": "none"}, "notes_on_the_results": {"notes": ["The undoped crystal's own electrons and holes change the coefficient by 10 μV/K or more up to 10¹⁸ per cm³ at 900 K, and the second set's often at heavier doping and lower temperature too. Those values hang on the gap, and on giving electrons and holes the same relaxation time. r²SCAN usually makes a gap too narrow. HSE06 gives these bands a gap of 1.54 eV.", "The bands have a gap of 1.24 eV, against a gap of 1.81 eV without spin–orbit coupling.", "Within 0.3 eV of their top, the valence bands have maxima at a point near k = (0.1, 0.15, 0.43) (one valley). Here k is in the reciprocal axes of the conventional cell. Valleys with a barrier of under 15 meV between them count as one.", "The undoped values hang on the gap, and the coefficient above all on the assumption that electrons and holes have the same relaxation time. At 300 and 600 K the gap is too wide for the sums to give them.", "The highest power factor is sought among the dopings of 10¹⁷ to 10²¹ per cm³ that give the coefficient the carriers' own sign, and leave the Fermi level within 0.5 eV of the gap. At 300, 600 and 900 K it is still rising at one of those limits.", "The remaining notes are on the crystal's structure and ground state.", "Learned potentials relaxed some other structures of this formula and put them higher, and DFT didn't calculate them, so one may still be lower."]}, "run_times": {"this_property": ["r²SCAN single point, 2 runs (4 atoms): 4 s (100 k-points) and 6 s (392 k-points) on 4 vCPUs (AMD EPYC).", "r²SCAN single point with band energies, 4 runs (4 atoms, 100 k-points): from 4 s (bands at 15 k-points) to 7 s (bands at 69 k-points) on 4 vCPUs (AMD EPYC), summing to 22 s.", "r²SCAN+SOC single point with band energies (4 atoms, 100 k-points, bands at 48 k-points): 17 s on 4 vCPUs (Intel Xeon).", "r²SCAN+SOC single point with band energies, 2 runs (4 atoms, 100 k-points): 13 s (bands at 236 k-points) and 23 s (bands at 266 k-points) on 16 vCPUs (Intel Xeon).", "BoltzTraP2, band interpolation and Boltzmann transport (4 atoms, 6 bands, 510 irreducible k-points): 9 s on 4 vCPUs (AMD EPYC).", "BoltzTraP2, band interpolation and search for valleys (4 atoms, 6 bands, 510 irreducible k-points): 5 s on 4 vCPUs (AMD EPYC).", "Together these used 14 vCPU-minutes."]}}